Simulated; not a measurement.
{"formula": "TiMn3Ga2C2", "space_group": "P3m1", "property": "orbital make-up of the electronic states", "method": {"name": "r²SCAN, with Löwdin's projections of the states", "program": "our DFT code", "known_error": "In our tests on 61 crystals, our DFT code and VASP agreed within 0.05 eV on a centre and 1 point on a share nine times in ten, but another choice of orbitals often changes a share by 10 to 60% of itself, and typically moves a centre by 0.1 eV, or by 0.3 for an early metal's d and 0.7 for a metal's p."}, "notes": ["Our DFT code projects the states on free atoms' orbitals, made orthogonal by Löwdin's method, and our own script averages over energy, so counts and shares are approximate.", "A shell's centre is the mean energy of the middle 80% of its filled states, over all its element's atoms, and its marks are the means around their 10% and 90% points. Its count includes its share of the bonds, so a formally empty shell has one too.", "Energies are from the Fermi level, and states are counted down to −12 eV, or −17 for Ti 3d, Ga 4s, Ga 4p and C 2p. A shell may have gaps between its marks, so its centre is a mean and needn't be a level. Weight in a distant band can pull a mark far out, and the centre too.", "Densities of states are of both spins, and are converged to about 5%, except beside narrow peaks and in dips. Those at the Fermi level are averaged over about 0.1 eV, so beside a steep edge they take in its tail.", "The rest of the states lies in shells that aren't named, such as most elements' outer s, or in no orbital, as between the atoms. Most metals' empty p shells aren't projected on, so their neighbours' counts and shares take in part of that weight.", "The remaining notes are on the crystal's structure and ground state.", "r²SCAN can give a metal moments that are too large, or that the real one lacks, and can choose the wrong order."], "structure": {"cell": {"a": 2.932, "c": 12.696}, "sites": [["Ti", "1a", 0, 0, 0], ["Mn", "1a", 0, 0, 0.3339], ["Mn", "1b", "1/3", "2/3", 0.4995], ["Mn", "1b", "1/3", "2/3", 0.8242], ["Ga", "1a", 0, 0, 0.6619], ["Ga", "1b", "1/3", "2/3", 0.1713], ["C", "1c", "2/3", "1/3", 0.4167], ["C", "1c", "2/3", "1/3", 0.8998]], "relaxed_in": "r²SCAN", "starting_structure": "a calculated one from the Open Quantum Materials Database"}, "values": {"filled_shells": {"Ti 3d": {"electrons_per_atom": 2.9, "centre_eV": -2.6, "lower_mark_eV": -7.1, "upper_mark_eV": -0.3}, "Mn 3d": {"electrons_per_atom": 5.6, "centre_eV": -2.99, "lower_mark_eV": -5.7, "upper_mark_eV": -1.0}, "Ga 4s": {"electrons_per_atom": 1.2, "centre_eV": -6.62, "lower_mark_eV": -9.8, "upper_mark_eV": -2.9}, "Ga 4p": {"electrons_per_atom": 2.3, "centre_eV": -3.6, "lower_mark_eV": null, "upper_mark_eV": -1.0}, "C 2p": {"electrons_per_atom": 3.4, "centre_eV": -5.02, "lower_mark_eV": -6.8, "upper_mark_eV": -2.9}}, "states_at_the_fermi_level_per_eV_per_atom": 0.34, "mean_states_per_eV_per_atom_in_ranges_from_the_fermi_level": {"−1.5 to 0 eV": 0.45, "−0.3 to 0 eV": 0.42, "0 to 0.3 eV": 0.4, "0 to 1.5 eV": 0.55}, "shares_at_the_fermi_level_percent": {"Mn 3d": 53, "Ti 3d": 30, "Ga 4p": 8, "C 2p": 4, "Ga 4s": 1, "the rest": 4}, "states_at_the_fermi_level_per_eV_per_atom_of_its_element": {"Ti 3d": 0.82, "Mn 3d": 0.48, "Ga 4s": 0.009, "Ga 4p": 0.12, "C 2p": 0.049}}, "ground_state": {"method": "r²SCAN", "program": "our DFT code", "energy_above_hull_meV_per_atom": 78, "magnetic_order": "ferrimagnetic"}, "notes_on_the_results": {"notes": ["Part of Ga 4p lies far down, among the s bands, which pull its lower mark down to −8.3 eV, so that isn't given as a value.", "Within 1.5 eV of the Fermi level the density of states, per eV and atom and averaged over about 0.1 eV, is highest (0.84) at the upper end of that range. Within 1.5 eV of the Fermi level it is lowest (0.25) at −0.50 eV."]}, "run_times": {"this_property": ["Our DFT code, r²SCAN single point with density of states (8 atoms, 588 k-points, 4,056-point k-mesh for the density of states, spin-polarised): 46 s on 16 vCPUs (AMD EPYC)."]}}